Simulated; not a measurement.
{"material": "amorphous Ti₀.₆P₀.₄O₂.₂ on GaN", "family": "amorphous insulators on GaN and silicon carbide", "design": {"channel": "GaN", "host": "Ti", "guest": "P", "share": 0.4, "nitrogen": 0}, "what": "one periodic stack of amorphous Ti₀.₆P₀.₄O₂.₂ and GaN(0001), with two interfaces", "formula": "Ga120Ti21H18N120O86P14", "method": "Quenched from the melt with the learned potential PET-MAD, and partly relaxed in r²SCAN with the channel's inner planes held. The barriers use this stack's line-up, HSE06 edges for the channel, and dielectric-dependent PBE0 edges for the vibrating glass. The channel is two mirrored halves, whose backs are capped with hydrogen and face each other across a gap.", "check_against_measurements": {"summary": "Barriers for holes were compared with 18 photoemission values from three groups, mostly of simple oxides on GaN. A change of insulator within one group's values was 0.63 eV off, against 1.03 eV for predicting no change, but among the metal oxides alone it was hardly better than predicting no change. Barriers for electrons failed the same check (1.6 eV off, no better than no change), and oxynitrides, the interface's own dipole and the other properties are unchecked.", "properties": {"barrier for holes": {"bar": "missed, with an error in a change of 0.63 eV, where 0.5 was allowed and predicting no change gives 1.03", "least_change_taken_as_resolved": "0.65 eV"}}, "failed": {"barrier for electrons": "an error in a change of 1.63 eV, against a bar of 0.50 and 1.60 for predicting no change"}}, "known_limit": "Against 12 measured cases on GaN and SiC, ten of this method's conduction edges were within about 0.8 eV, as often high as low. MgO's was about 3 eV too low, and that of an oxide of Al and Ti 1.5 eV too high. So a change in the barrier for electrons between insulators was no better than predicting none.", "caveats": ["By our own rule, a cell is partly crystallised if its cations' strongest Bragg peak is over half a perfect crystal's. Glassy ones have 0.15 to 0.4 of it, and some lie between.", "The hybrid's gaps of these glasses can miss those of real films by about 2 eV either way. Silica's is 9.9 eV against a measured 8.9 (Afanas'ev and Stesmans, 2000), and MgO's barriers on GaN are 2.3 eV for holes and 0.1 for electrons, against a measured 1.2 and 2.8 (Supardan and colleagues, 2019)."], "against_photoemission": "This very pair wasn't compared. In the check's TiO₂ on GaN, the insulator's conduction edge over the channel's valence edge is 0.53 eV above one group's measured value, and the barrier for holes is 0.34 eV above one group's measured value. This design may miss by another amount.", "quench_ps": 13.8, "partly_crystallised": false, "strongest_bragg_peak_of_the_cations": 0.225, "barriers_ev": {"electrons": 2.886, "holes": -0.121}, "r2scan_gap_at_one_k_point_ev": 0.111, "largest_force_left_ev_angstrom": 0.147, "structure_from_learned_potential": {"lattice_angstrom": [[9.567, 5.524, 0.0], [-9.567, 5.524, 0.0], [0.0, 0.0, 51.387]], "sites_fractional": [["Ga", 0.9933, 0.4957, 0.5437], ["Ga", 0.1626, 0.8342, 0.5466], ["Ga", 0.9826, 0.9888, 0.548], ["Ga", 0.1613, 0.3279, 0.5456], ["Ga", 0.3259, 0.6655, 0.5436], ["Ga", 0.3249, 0.1659, 0.5467], ["Ga", 0.4972, 0.5007, 0.5473], ["Ga", 0.6575, 0.8291, 0.545], ["Ga", 0.4948, 0.9994, 0.5446], ["Ga", 0.6626, 0.3371, 0.5439], ["Ga", 0.833, 0.6631, 0.5465], ["Ga", 0.8234, 0.164, 0.5466], ["N", 0.1582, 0.6655, 0.533], ["N", 0.3302, 0.0022, 0.5338], ["N", 0.1533, 0.1559, 0.5343], ["N", 0.3286, 0.4974, 0.5338], ["N", 0.4944, 0.8333, 0.5322], ["N", 0.4925, 0.3326, 0.5338], ["N", 0.6663, 0.6656, 0.5343], ["N", 0.8237, 0.9989, 0.5337], ["N", 0.6612, 0.1679, 0.5334], ["N", 0.8294, 0.4996, 0.5313], ["N", 0.9947, 0.8316, 0.534], ["N", 0.9941, 0.3268, 0.5339], ["Ga", 0.1653, 0.6671, 0.4952], ["Ga", 0.3328, 0.0006, 0.4957], ["Ga", 0.1644, 0.1642, 0.496], ["Ga", 0.3332, 0.4993, 0.4956], ["Ga", 0.5, 0.8338, 0.4947], ["Ga", 0.4986, 0.3333, 0.4957], ["Ga", 0.6671, 0.6662, 0.4959], ["Ga", 0.8328, 0.0002, 0.4957], ["Ga", 0.6665, 0.167, 0.4953], ["Ga", 0.8329, 0.5006, 0.4945], ["Ga", 0.9991, 0.8332, 0.496], ["Ga", 0.9992, 0.3319, 0.4955], ["N", 0.0, 0.5, 0.483], ["N", 0.1667, 0.8333, 0.483], ["N", 0.0, 0.0, 0.483], ["N", 0.1667, 0.3333, 0.483], ["N", 0.3333, 0.6667, 0.483], ["N", 0.3333, 0.1667, 0.483], ["N", 0.5, 0.5, 0.483], ["N", 0.6667, 0.8333, 0.483], ["N", 0.5, 0.0, 0.483], ["N", 0.6667, 0.3333, 0.483], ["N", 0.8333, 0.6667, 0.483], ["N", 0.8333, 0.1667, 0.483], ["Ga", 0.0, 0.5, 0.4449], ["Ga", 0.1667, 0.8333, 0.4449], ["Ga", 0.0, 0.0, 0.4449], ["Ga", 0.1667, 0.3333, 0.4449], ["Ga", 0.3333, 0.6667, 0.4449], ["Ga", 0.3333, 0.1667, 0.4449], ["Ga", 0.5, 0.5, 0.4449], ["Ga", 0.6667, 0.8333, 0.4449], ["Ga", 0.5, 0.0, 0.4449], ["Ga", 0.6667, 0.3333, 0.4449], ["Ga", 0.8333, 0.6667, 0.4449], ["Ga", 0.8333, 0.1667, 0.4449], ["N", 0.1667, 0.6667, 0.4325], ["N", 0.3333, 1.0, 0.4325], ["N", 0.1667, 0.1667, 0.4325], ["N", 0.3333, 0.5, 0.4325], ["N", 0.5, 0.8333, 0.4325], ["N", 0.5, 0.3333, 0.4325], ["N", 0.6667, 0.6667, 0.4325], ["N", 0.8333, 1.0, 0.4325], ["N", 0.6667, 0.1667, 0.4325], ["N", 0.8333, 0.5, 0.4325], ["N", 0.0, 0.8333, 0.4325], ["N", 1.0, 0.3333, 0.4325], ["Ga", 0.1667, 0.6667, 0.3944], ["Ga", 0.3333, 1.0, 0.3944], ["Ga", 0.1667, 0.1667, 0.3944], ["Ga", 0.3333, 0.5, 0.3944], ["Ga", 0.5, 0.8333, 0.3944], ["Ga", 0.5, 0.3333, 0.3944], ["Ga", 0.6667, 0.6667, 0.3944], ["Ga", 0.8333, 1.0, 0.3944], ["Ga", 0.6667, 0.1667, 0.3944], ["Ga", 0.8333, 0.5, 0.3944], ["Ga", 0.0, 0.8333, 0.3944], ["Ga", 1.0, 0.3333, 0.3944], ["N", 0.0, 0.5, 0.3819], ["N", 0.1667, 0.8333, 0.3819], ["N", 0.0, 0.0, 0.3819], ["N", 0.1667, 0.3333, 0.3819], ["N", 0.3333, 0.6667, 0.3819], ["N", 0.3333, 0.1667, 0.3819], ["N", 0.5, 0.5, 0.3819], ["N", 0.6667, 0.8333, 0.3819], ["N", 0.5, 0.0, 0.3819], ["N", 0.6667, 0.3333, 0.3819], ["N", 0.8333, 0.6667, 0.3819], ["N", 0.8333, 0.1667, 0.3819], ["Ga", 0.0, 0.5, 0.3438], ["Ga", 0.1667, 0.8333, 0.3438], ["Ga", 0.0, 0.0, 0.3438], ["Ga", 0.1667, 0.3333, 0.3438], ["Ga", 0.3333, 0.6667, 0.3438], ["Ga", 0.3333, 0.1667, 0.3438], ["Ga", 0.5, 0.5, 0.3438], ["Ga", 0.6667, 0.8333, 0.3438], ["Ga", 0.5, 0.0, 0.3438], ["Ga", 0.6667, 0.3333, 0.3438], ["Ga", 0.8333, 0.6667, 0.3438], ["Ga", 0.8333, 0.1667, 0.3438], ["N", 0.1667, 0.6667, 0.3314], ["N", 0.3333, 1.0, 0.3314], ["N", 0.1667, 0.1667, 0.3314], ["N", 0.3333, 0.5, 0.3314], ["N", 0.5, 0.8333, 0.3314], ["N", 0.5, 0.3333, 0.3314], ["N", 0.6667, 0.6667, 0.3314], ["N", 0.8333, 1.0, 0.3314], ["N", 0.6667, 0.1667, 0.3314], ["N", 0.8333, 0.5, 0.3314], ["N", 0.0, 0.8333, 0.3314], ["N", 1.0, 0.3333, 0.3314], ["H", 0.3333, 1.0, 0.3115], ["H", 0.1667, 0.1667, 0.3115], ["H", 0.3333, 0.5, 0.3115], ["H", 0.5, 0.8333, 0.3115], ["H", 0.6667, 0.6667, 0.3115], ["H", 0.6667, 0.1667, 0.3115], ["H", 0.8333, 0.5, 0.3115], ["H", 0.0, 0.8333, 0.3115], ["H", 1.0, 0.3333, 0.3115], ["Ga", 0.0007, 0.4997, 0.0013], ["Ga", 0.1661, 0.8309, 0.9994], ["Ga", 0.0021, 0.9983, 0.0011], ["Ga", 0.1703, 0.3318, 0.0], ["Ga", 0.3328, 0.6638, 0.0014], ["Ga", 0.3416, 0.1662, 0.9991], ["Ga", 0.5, 0.5004, 0.0], ["Ga", 0.6668, 0.841, 0.0011], ["Ga", 0.5001, 0.9987, 0.0063], ["Ga", 0.668, 0.3354, 0.0003], ["Ga", 0.8344, 0.6716, 0.0006], ["Ga", 0.8367, 0.1673, 0.0009], ["N", 0.1668, 0.6654, 0.0122], ["N", 0.3317, 0.9964, 0.0129], ["N", 0.1721, 0.1637, 0.0116], ["N", 0.3341, 0.4992, 0.0131], ["N", 0.4968, 0.8309, 0.014], ["N", 0.5034, 0.3349, 0.0125], ["N", 0.6655, 0.6713, 0.0117], ["N", 0.8374, 0.0032, 0.0131], ["N", 0.6677, 0.167, 0.0126], ["N", 0.8339, 0.5036, 0.0124], ["N", 0.0027, 0.833, 0.0131], ["N", 0.004, 0.3336, 0.0128], ["Ga", 0.1667, 0.6668, 0.0506], ["Ga", 0.3313, 0.9996, 0.0512], ["Ga", 0.1677, 0.1664, 0.0502], ["Ga", 0.3334, 0.4994, 0.0508], ["Ga", 0.4995, 0.8317, 0.0519], ["Ga", 0.5003, 0.3335, 0.0505], ["Ga", 0.6662, 0.6668, 0.0504], ["Ga", 0.8343, 0.0007, 0.051], ["Ga", 0.6682, 0.1682, 0.0513], ["Ga", 0.8336, 0.5009, 0.0507], ["Ga", 0.0005, 0.8332, 0.0508], ["Ga", 0.0014, 0.3337, 0.0507], ["N", 0.0, 0.5, 0.063], ["N", 0.1667, 0.8333, 0.063], ["N", 0.0, 0.0, 0.063], ["N", 0.1667, 0.3333, 0.063], ["N", 0.3333, 0.6667, 0.063], ["N", 0.3333, 0.1667, 0.063], ["N", 0.5, 0.5, 0.063], ["N", 0.6667, 0.8333, 0.063], ["N", 0.5, 0.0, 0.063], ["N", 0.6667, 0.3333, 0.063], ["N", 0.8333, 0.6667, 0.063], ["N", 0.8333, 0.1667, 0.063], ["Ga", 0.0, 0.5, 0.1011], ["Ga", 0.1667, 0.8333, 0.1011], ["Ga", 0.0, 0.0, 0.1011], ["Ga", 0.1667, 0.3333, 0.1011], ["Ga", 0.3333, 0.6667, 0.1011], ["Ga", 0.3333, 0.1667, 0.1011], ["Ga", 0.5, 0.5, 0.1011], ["Ga", 0.6667, 0.8333, 0.1011], ["Ga", 0.5, 0.0, 0.1011], ["Ga", 0.6667, 0.3333, 0.1011], ["Ga", 0.8333, 0.6667, 0.1011], ["Ga", 0.8333, 0.1667, 0.1011], ["N", 0.1667, 0.6667, 0.1135], ["N", 0.3333, 1.0, 0.1135], ["N", 0.1667, 0.1667, 0.1135], ["N", 0.3333, 0.5, 0.1135], ["N", 0.5, 0.8333, 0.1135], ["N", 0.5, 0.3333, 0.1135], ["N", 0.6667, 0.6667, 0.1135], ["N", 0.8333, 1.0, 0.1135], ["N", 0.6667, 0.1667, 0.1135], ["N", 0.8333, 0.5, 0.1135], ["N", 0.0, 0.8333, 0.1135], ["N", 1.0, 0.3333, 0.1135], ["Ga", 0.1667, 0.6667, 0.1516], ["Ga", 0.3333, 1.0, 0.1516], ["Ga", 0.1667, 0.1667, 0.1516], ["Ga", 0.3333, 0.5, 0.1516], ["Ga", 0.5, 0.8333, 0.1516], ["Ga", 0.5, 0.3333, 0.1516], ["Ga", 0.6667, 0.6667, 0.1516], ["Ga", 0.8333, 1.0, 0.1516], ["Ga", 0.6667, 0.1667, 0.1516], ["Ga", 0.8333, 0.5, 0.1516], ["Ga", 0.0, 0.8333, 0.1516], ["Ga", 1.0, 0.3333, 0.1516], ["N", 0.0, 0.5, 0.1641], ["N", 0.1667, 0.8333, 0.1641], ["N", 0.0, 0.0, 0.1641], ["N", 0.1667, 0.3333, 0.1641], ["N", 0.3333, 0.6667, 0.1641], ["N", 0.3333, 0.1667, 0.1641], ["N", 0.5, 0.5, 0.1641], ["N", 0.6667, 0.8333, 0.1641], ["N", 0.5, 0.0, 0.1641], ["N", 0.6667, 0.3333, 0.1641], ["N", 0.8333, 0.6667, 0.1641], ["N", 0.8333, 0.1667, 0.1641], ["Ga", 0.0, 0.5, 0.2022], ["Ga", 0.1667, 0.8333, 0.2022], ["Ga", 0.0, 0.0, 0.2022], ["Ga", 0.1667, 0.3333, 0.2022], ["Ga", 0.3333, 0.6667, 0.2022], ["Ga", 0.3333, 0.1667, 0.2022], ["Ga", 0.5, 0.5, 0.2022], ["Ga", 0.6667, 0.8333, 0.2022], ["Ga", 0.5, 0.0, 0.2022], ["Ga", 0.6667, 0.3333, 0.2022], ["Ga", 0.8333, 0.6667, 0.2022], ["Ga", 0.8333, 0.1667, 0.2022], ["N", 0.1667, 0.6667, 0.2146], ["N", 0.3333, 1.0, 0.2146], ["N", 0.1667, 0.1667, 0.2146], ["N", 0.3333, 0.5, 0.2146], ["N", 0.5, 0.8333, 0.2146], ["N", 0.5, 0.3333, 0.2146], ["N", 0.6667, 0.6667, 0.2146], ["N", 0.8333, 1.0, 0.2146], ["N", 0.6667, 0.1667, 0.2146], ["N", 0.8333, 0.5, 0.2146], ["N", 0.0, 0.8333, 0.2146], ["N", 1.0, 0.3333, 0.2146], ["H", 0.3333, 1.0, 0.2345], ["H", 0.1667, 0.1667, 0.2345], ["H", 0.3333, 0.5, 0.2345], ["H", 0.5, 0.8333, 0.2345], ["H", 0.6667, 0.6667, 0.2345], ["H", 0.6667, 0.1667, 0.2345], ["H", 0.8333, 0.5, 0.2345], ["H", 0.0, 0.8333, 0.2345], ["H", 1.0, 0.3333, 0.2345], ["P", 0.3497, 0.6729, 0.9363], ["Ti", 0.3863, 0.6039, 0.6635], ["O", 0.0517, 0.4052, 0.7782], ["O", 0.0156, 0.1917, 0.6691], ["P", 0.8996, 0.8396, 0.9483], ["Ti", 0.047, 0.5016, 0.6372], ["O", 0.2287, 0.3296, 0.7669], ["O", 0.2309, 0.6721, 0.698], ["O", 0.1657, 0.8259, 0.9642], ["Ti", 0.6623, 0.3334, 0.6422], ["O", 0.725, 0.0823, 0.9175], ["Ti", 0.4226, 0.16, 0.9315], ["O", 0.2746, 0.9717, 0.6917], ["O", 0.8485, 0.2121, 0.9655], ["O", 0.0879, 0.3688, 0.7316], ["O", 0.9757, 0.983, 0.7458], ["O", 0.7175, 0.6268, 0.6861], ["O", 0.363, 0.6718, 0.966], ["Ti", 0.0342, 0.0092, 0.6437], ["O", 0.9003, 0.2928, 0.6412], ["P", 0.0763, 0.59, 0.6896], ["O", 0.3107, 0.8488, 0.7419], ["O", 0.1942, 0.3247, 0.9651], ["O", 0.2275, 0.6886, 0.9285], ["O", 0.8813, 0.0597, 0.6308], ["O", 0.4996, 0.5444, 0.6563], ["O", 0.028, 0.8577, 0.6298], ["O", 0.3252, 0.6994, 0.5781], ["O", 0.8647, 0.6315, 0.5817], ["Ti", 0.1599, 0.8179, 0.9293], ["O", 0.7039, 0.7437, 0.6245], ["O", 0.8234, 0.7132, 0.7327], ["O", 0.6896, 0.3756, 0.5792], ["O", 0.7515, 0.0815, 0.6703], ["P", 0.6401, 0.0843, 0.5994], ["O", 0.2032, 0.0938, 0.6582], ["O", 0.3045, 0.9834, 0.9211], ["O", 0.12, 0.1211, 0.6121], ["O", 0.7123, 0.3394, 0.9649], ["Ti", 0.6677, 0.9191, 0.9357], ["O", 0.2945, 0.4706, 0.6917], ["O", 0.1417, 0.1824, 0.7133], ["Ti", 0.6374, 0.9612, 0.7011], ["O", 0.9463, 0.453, 0.5783], ["O", 0.6555, 0.9221, 0.9696], ["Ti", 0.3407, 0.3976, 0.9438], ["O", 0.8345, 0.7064, 0.9651], ["O", 0.3542, 0.2699, 0.9232], ["O", 0.6379, 0.1935, 0.6158], ["O", 0.4311, 0.6639, 0.6242], ["O", 0.0184, 0.9188, 0.7069], ["P", 0.0651, 0.6087, 0.8769], ["P", 0.1074, 0.0477, 0.7263], ["O", 0.7797, 0.9049, 0.7132], ["O", 0.4878, 0.7975, 0.9258], ["P", 0.2321, 0.248, 0.5983], ["O", 0.4881, 0.4792, 0.9648], ["O", 0.9764, 0.4764, 0.9648], ["O", 0.7283, 0.1368, 0.7229], ["O", 0.5186, 0.8019, 0.725], ["Ti", 0.6989, 0.7419, 0.6631], ["O", 0.1163, 0.6398, 0.6133], ["O", 0.8645, 0.4635, 0.8119], ["Ti", 0.7855, 0.5245, 0.7006], ["O", 0.9225, 0.5213, 0.8663], ["O", 0.1827, 0.5852, 0.8731], ["Ti", 0.872, 0.3373, 0.7926], ["O", 0.5977, 0.4325, 0.6271], ["O", 0.506, 0.0038, 0.5819], ["O", 0.0783, 0.7238, 0.8945], ["O", 0.5063, 0.1997, 0.6595], ["O", 0.896, 0.9283, 0.581], ["O", 0.5205, 0.1514, 0.739], ["Ti", 0.3399, 0.7121, 0.7302], ["P", 0.7309, 0.2162, 0.9067], ["O", 0.3365, 0.5398, 0.9247], ["Ti", 0.4569, 0.7904, 0.6006], ["P", 0.8753, 0.8589, 0.7245], ["Ti", 0.77, 0.9031, 0.605], ["O", 0.3127, 0.9173, 0.633], ["O", 0.7813, 0.2473, 0.8799], ["P", 0.8819, 0.1583, 0.6535], ["O", 0.1765, 0.8769, 0.5808], ["O", 0.7206, 0.3709, 0.7231], ["P", 0.164, 0.4118, 0.7591], ["O", 0.844, 0.4695, 0.6194], ["O", 0.9983, 0.8391, 0.9282], ["O", 0.5132, 0.5274, 0.5824], ["O", 0.3239, 0.2081, 0.5817], ["O", 0.7808, 0.8428, 0.9327], ["O", 0.6283, 0.3107, 0.8444], ["O", 0.9698, 0.972, 0.9654], ["Ti", 0.504, 0.521, 0.6167], ["O", 0.6148, 0.8151, 0.5808], ["O", 0.3256, 0.3583, 0.6185], ["Ti", 0.3363, 0.0434, 0.66], ["Ti", 0.151, 0.8181, 0.6135], ["O", 0.7731, 0.1267, 0.583], ["P", 0.8349, 0.4838, 0.59], ["Ti", 0.7904, 0.3468, 0.8425], ["O", 0.8698, 0.8879, 0.6642], ["Ti", 0.1238, 0.3337, 0.6983], ["O", 0.7643, 0.4266, 0.6716], ["O", 0.8157, 0.2233, 0.8197], ["O", 0.7445, 0.2661, 0.764], ["O", 0.0272, 0.4329, 0.6875], ["O", 0.0584, 0.6349, 0.6621], ["O", 0.4064, 0.155, 0.9664], ["P", 0.6814, 0.2302, 0.7367], ["O", 0.2023, 0.5093, 0.6467], ["O", 0.848, 0.3404, 0.9254], ["O", 0.4959, 0.9857, 0.6993], ["O", 0.1621, 0.3124, 0.5813], ["P", 0.8464, 0.3425, 0.9557], ["O", 0.5944, 0.2098, 0.9146], ["O", 0.2319, 0.0504, 0.7384], ["O", 0.6229, 0.9631, 0.6176], ["Ti", 0.3653, 0.0034, 0.7228], ["O", 0.2724, 0.5732, 0.7549], ["O", 0.557, 0.7812, 0.6742], ["O", 0.9816, 0.6146, 0.7079]]}, "structure_after_r2scan": {"lattice_angstrom": [[9.567, 5.524, 0.0], [-9.567, 5.524, 0.0], [0.0, 0.0, 51.387]], "sites_fractional": [["Ga", 0.9987, 0.498, 0.5435], ["Ga", 0.168, 0.8351, 0.5474], ["Ga", 0.9886, 0.9912, 0.5481], ["Ga", 0.166, 0.3295, 0.5462], ["Ga", 0.3313, 0.6669, 0.5444], ["Ga", 0.3303, 0.1685, 0.5468], ["Ga", 0.503, 0.5025, 0.5473], ["Ga", 0.6634, 0.8305, 0.5456], ["Ga", 0.5, 0.0006, 0.5453], ["Ga", 0.6685, 0.3384, 0.5443], ["Ga", 0.8371, 0.6636, 0.547], ["Ga", 0.8288, 0.1654, 0.5463], ["N", 0.1648, 0.6677, 0.5332], ["N", 0.3352, 0.0039, 0.5343], ["N", 0.1585, 0.1582, 0.5343], ["N", 0.3333, 0.4986, 0.5341], ["N", 0.4997, 0.8347, 0.5326], ["N", 0.4984, 0.3344, 0.5338], ["N", 0.6714, 0.6677, 0.5341], ["N", 0.8286, 0.9998, 0.5337], ["N", 0.6655, 0.1685, 0.5334], ["N", 0.8342, 0.5012, 0.5312], ["N", 0.0001, 0.8324, 0.5344], ["N", 0.9991, 0.3285, 0.5339], ["Ga", 0.1664, 0.6676, 0.4955], ["Ga", 0.3335, 0.0008, 0.4961], ["Ga", 0.1649, 0.1646, 0.4962], ["Ga", 0.3337, 0.4996, 0.4959], ["Ga", 0.5006, 0.8339, 0.4952], ["Ga", 0.4995, 0.3337, 0.4959], ["Ga", 0.6679, 0.6666, 0.4961], ["Ga", 0.8332, 0.0, 0.4959], ["Ga", 0.6667, 0.1669, 0.4955], ["Ga", 0.8334, 0.5009, 0.4946], ["Ga", 0.9998, 0.8331, 0.4964], ["Ga", 0.9999, 0.332, 0.4957], ["N", 0.0, 0.5, 0.483], ["N", 0.1667, 0.8333, 0.483], ["N", 0.0, 0.0, 0.483], ["N", 0.1667, 0.3333, 0.483], ["N", 0.3333, 0.6667, 0.483], ["N", 0.3333, 0.1667, 0.483], ["N", 0.5, 0.5, 0.483], ["N", 0.6667, 0.8333, 0.483], ["N", 0.5, 0.0, 0.483], ["N", 0.6667, 0.3333, 0.483], ["N", 0.8333, 0.6667, 0.483], ["N", 0.8333, 0.1667, 0.483], ["Ga", 0.0, 0.5, 0.4449], ["Ga", 0.1667, 0.8333, 0.4449], ["Ga", 0.0, 0.0, 0.4449], ["Ga", 0.1667, 0.3333, 0.4449], ["Ga", 0.3333, 0.6667, 0.4449], ["Ga", 0.3333, 0.1667, 0.4449], ["Ga", 0.5, 0.5, 0.4449], ["Ga", 0.6667, 0.8333, 0.4449], ["Ga", 0.5, 0.0, 0.4449], ["Ga", 0.6667, 0.3333, 0.4449], ["Ga", 0.8333, 0.6667, 0.4449], ["Ga", 0.8333, 0.1667, 0.4449], ["N", 0.1667, 0.6667, 0.4325], ["N", 0.3333, 1.0, 0.4325], ["N", 0.1667, 0.1667, 0.4325], ["N", 0.3333, 0.5, 0.4325], ["N", 0.5, 0.8333, 0.4325], ["N", 0.5, 0.3333, 0.4325], ["N", 0.6667, 0.6667, 0.4325], ["N", 0.8333, 1.0, 0.4325], ["N", 0.6667, 0.1667, 0.4325], ["N", 0.8333, 0.5, 0.4325], ["N", 0.0, 0.8333, 0.4325], ["N", 1.0, 0.3333, 0.4325], ["Ga", 0.1667, 0.6667, 0.3944], ["Ga", 0.3333, 1.0, 0.3944], ["Ga", 0.1667, 0.1667, 0.3944], ["Ga", 0.3333, 0.5, 0.3944], ["Ga", 0.5, 0.8333, 0.3944], ["Ga", 0.5, 0.3333, 0.3944], ["Ga", 0.6667, 0.6667, 0.3944], ["Ga", 0.8333, 1.0, 0.3944], ["Ga", 0.6667, 0.1667, 0.3944], ["Ga", 0.8333, 0.5, 0.3944], ["Ga", 0.0, 0.8333, 0.3944], ["Ga", 1.0, 0.3333, 0.3944], ["N", 0.0, 0.5, 0.3819], ["N", 0.1667, 0.8333, 0.3819], ["N", 0.0, 0.0, 0.3819], ["N", 0.1667, 0.3333, 0.3819], ["N", 0.3333, 0.6667, 0.3819], ["N", 0.3333, 0.1667, 0.3819], ["N", 0.5, 0.5, 0.3819], ["N", 0.6667, 0.8333, 0.3819], ["N", 0.5, 0.0, 0.3819], ["N", 0.6667, 0.3333, 0.3819], ["N", 0.8333, 0.6667, 0.3819], ["N", 0.8333, 0.1667, 0.3819], ["Ga", 0.0, 0.5, 0.3438], ["Ga", 0.1667, 0.8333, 0.3438], ["Ga", 0.0, 0.0, 0.3438], ["Ga", 0.1667, 0.3333, 0.3438], ["Ga", 0.3333, 0.6667, 0.3438], ["Ga", 0.3333, 0.1667, 0.3438], ["Ga", 0.5, 0.5, 0.3438], ["Ga", 0.6667, 0.8333, 0.3438], ["Ga", 0.5, 0.0, 0.3438], ["Ga", 0.6667, 0.3333, 0.3438], ["Ga", 0.8333, 0.6667, 0.3438], ["Ga", 0.8333, 0.1667, 0.3438], ["N", 0.1667, 0.6667, 0.3314], ["N", 0.3333, 1.0, 0.3314], ["N", 0.1667, 0.1667, 0.3314], ["N", 0.3333, 0.5, 0.3314], ["N", 0.5, 0.8333, 0.3314], ["N", 0.5, 0.3333, 0.3314], ["N", 0.6667, 0.6667, 0.3314], ["N", 0.8333, 1.0, 0.3314], ["N", 0.6667, 0.1667, 0.3314], ["N", 0.8333, 0.5, 0.3314], ["N", 0.0, 0.8333, 0.3314], ["N", 1.0, 0.3333, 0.3314], ["H", 0.3333, 1.0, 0.3115], ["H", 0.1667, 0.1667, 0.3115], ["H", 0.3333, 0.5, 0.3115], ["H", 0.5, 0.8333, 0.3115], ["H", 0.6667, 0.6667, 0.3115], ["H", 0.6667, 0.1667, 0.3115], ["H", 0.8333, 0.5, 0.3115], ["H", 0.0, 0.8333, 0.3115], ["H", 1.0, 0.3333, 0.3115], ["Ga", 0.0006, 0.5001, 0.0007], ["Ga", 0.166, 0.8315, 0.9988], ["Ga", 0.0007, 0.9978, 0.0004], ["Ga", 0.1697, 0.3316, 0.9996], ["Ga", 0.3325, 0.6641, 0.001], ["Ga", 0.3415, 0.1658, 0.9986], ["Ga", 0.4997, 0.5006, 0.9995], ["Ga", 0.6658, 0.8416, 0.0005], ["Ga", 0.4999, 0.9992, 0.005], ["Ga", 0.6676, 0.3352, 0.9999], ["Ga", 0.834, 0.6718, 1.0], ["Ga", 0.8364, 0.1679, 0.0007], ["N", 0.1664, 0.6656, 0.012], ["N", 0.3319, 0.9967, 0.0128], ["N", 0.1713, 0.1632, 0.0113], ["N", 0.3338, 0.4992, 0.0128], ["N", 0.4964, 0.8313, 0.0138], ["N", 0.5033, 0.3352, 0.0123], ["N", 0.6655, 0.6719, 0.0114], ["N", 0.8366, 0.0034, 0.0129], ["N", 0.6676, 0.1672, 0.0126], ["N", 0.8338, 0.5041, 0.0122], ["N", 0.002, 0.8331, 0.0128], ["N", 0.004, 0.3343, 0.0127], ["Ga", 0.1666, 0.6668, 0.0503], ["Ga", 0.3315, 0.9995, 0.0509], ["Ga", 0.1676, 0.1662, 0.0499], ["Ga", 0.3333, 0.4994, 0.0505], ["Ga", 0.4994, 0.832, 0.0516], ["Ga", 0.5003, 0.3336, 0.0503], ["Ga", 0.6662, 0.667, 0.0501], ["Ga", 0.8342, 0.0007, 0.0508], ["Ga", 0.6678, 0.1679, 0.0511], ["Ga", 0.8335, 0.5011, 0.0504], ["Ga", 0.0004, 0.8332, 0.0505], ["Ga", 0.0015, 0.3339, 0.0506], ["N", 0.0, 0.5, 0.063], ["N", 0.1667, 0.8333, 0.063], ["N", 0.0, 0.0, 0.063], ["N", 0.1667, 0.3333, 0.063], ["N", 0.3333, 0.6667, 0.063], ["N", 0.3333, 0.1667, 0.063], ["N", 0.5, 0.5, 0.063], ["N", 0.6667, 0.8333, 0.063], ["N", 0.5, 0.0, 0.063], ["N", 0.6667, 0.3333, 0.063], ["N", 0.8333, 0.6667, 0.063], ["N", 0.8333, 0.1667, 0.063], ["Ga", 0.0, 0.5, 0.1011], ["Ga", 0.1667, 0.8333, 0.1011], ["Ga", 0.0, 0.0, 0.1011], ["Ga", 0.1667, 0.3333, 0.1011], ["Ga", 0.3333, 0.6667, 0.1011], ["Ga", 0.3333, 0.1667, 0.1011], ["Ga", 0.5, 0.5, 0.1011], ["Ga", 0.6667, 0.8333, 0.1011], ["Ga", 0.5, 0.0, 0.1011], ["Ga", 0.6667, 0.3333, 0.1011], ["Ga", 0.8333, 0.6667, 0.1011], ["Ga", 0.8333, 0.1667, 0.1011], ["N", 0.1667, 0.6667, 0.1135], ["N", 0.3333, 1.0, 0.1135], ["N", 0.1667, 0.1667, 0.1135], ["N", 0.3333, 0.5, 0.1135], ["N", 0.5, 0.8333, 0.1135], ["N", 0.5, 0.3333, 0.1135], ["N", 0.6667, 0.6667, 0.1135], ["N", 0.8333, 1.0, 0.1135], ["N", 0.6667, 0.1667, 0.1135], ["N", 0.8333, 0.5, 0.1135], ["N", 0.0, 0.8333, 0.1135], ["N", 1.0, 0.3333, 0.1135], ["Ga", 0.1667, 0.6667, 0.1516], ["Ga", 0.3333, 1.0, 0.1516], ["Ga", 0.1667, 0.1667, 0.1516], ["Ga", 0.3333, 0.5, 0.1516], ["Ga", 0.5, 0.8333, 0.1516], ["Ga", 0.5, 0.3333, 0.1516], ["Ga", 0.6667, 0.6667, 0.1516], ["Ga", 0.8333, 1.0, 0.1516], ["Ga", 0.6667, 0.1667, 0.1516], ["Ga", 0.8333, 0.5, 0.1516], ["Ga", 0.0, 0.8333, 0.1516], ["Ga", 1.0, 0.3333, 0.1516], ["N", 0.0, 0.5, 0.1641], ["N", 0.1667, 0.8333, 0.1641], ["N", 0.0, 0.0, 0.1641], ["N", 0.1667, 0.3333, 0.1641], ["N", 0.3333, 0.6667, 0.1641], ["N", 0.3333, 0.1667, 0.1641], ["N", 0.5, 0.5, 0.1641], ["N", 0.6667, 0.8333, 0.1641], ["N", 0.5, 0.0, 0.1641], ["N", 0.6667, 0.3333, 0.1641], ["N", 0.8333, 0.6667, 0.1641], ["N", 0.8333, 0.1667, 0.1641], ["Ga", 0.0, 0.5, 0.2022], ["Ga", 0.1667, 0.8333, 0.2022], ["Ga", 0.0, 0.0, 0.2022], ["Ga", 0.1667, 0.3333, 0.2022], ["Ga", 0.3333, 0.6667, 0.2022], ["Ga", 0.3333, 0.1667, 0.2022], ["Ga", 0.5, 0.5, 0.2022], ["Ga", 0.6667, 0.8333, 0.2022], ["Ga", 0.5, 0.0, 0.2022], ["Ga", 0.6667, 0.3333, 0.2022], ["Ga", 0.8333, 0.6667, 0.2022], ["Ga", 0.8333, 0.1667, 0.2022], ["N", 0.1667, 0.6667, 0.2146], ["N", 0.3333, 1.0, 0.2146], ["N", 0.1667, 0.1667, 0.2146], ["N", 0.3333, 0.5, 0.2146], ["N", 0.5, 0.8333, 0.2146], ["N", 0.5, 0.3333, 0.2146], ["N", 0.6667, 0.6667, 0.2146], ["N", 0.8333, 1.0, 0.2146], ["N", 0.6667, 0.1667, 0.2146], ["N", 0.8333, 0.5, 0.2146], ["N", 0.0, 0.8333, 0.2146], ["N", 1.0, 0.3333, 0.2146], ["H", 0.3333, 1.0, 0.2345], ["H", 0.1667, 0.1667, 0.2345], ["H", 0.3333, 0.5, 0.2345], ["H", 0.5, 0.8333, 0.2345], ["H", 0.6667, 0.6667, 0.2345], ["H", 0.6667, 0.1667, 0.2345], ["H", 0.8333, 0.5, 0.2345], ["H", 0.0, 0.8333, 0.2345], ["H", 1.0, 0.3333, 0.2345], ["P", 0.3446, 0.6709, 0.9359], ["Ti", 0.4183, 0.6095, 0.6647], ["O", 0.0824, 0.4011, 0.779], ["O", 0.039, 0.194, 0.6701], ["P", 0.8963, 0.837, 0.9477], ["Ti", 0.0717, 0.5055, 0.6416], ["O", 0.2515, 0.3187, 0.7659], ["O", 0.2472, 0.6717, 0.7032], ["O", 0.1662, 0.8296, 0.9637], ["Ti", 0.6739, 0.3311, 0.642], ["O", 0.7182, 0.0794, 0.9178], ["Ti", 0.4224, 0.1626, 0.9311], ["O", 0.2887, 0.9673, 0.6948], ["O", 0.8469, 0.2104, 0.9653], ["O", 0.1167, 0.3715, 0.7319], ["O", 0.0161, 0.0427, 0.7477], ["O", 0.7454, 0.6337, 0.6909], ["O", 0.3588, 0.6712, 0.9656], ["Ti", 0.0576, 0.0113, 0.645], ["O", 0.9282, 0.2967, 0.6414], ["P", 0.0975, 0.5926, 0.6928], ["O", 0.3328, 0.8496, 0.7449], ["O", 0.1912, 0.3217, 0.9647], ["O", 0.2234, 0.6878, 0.9279], ["O", 0.8993, 0.0588, 0.6324], ["O", 0.5313, 0.5495, 0.6568], ["O", 0.0446, 0.862, 0.6288], ["O", 0.3428, 0.6977, 0.5791], ["O", 0.8642, 0.6295, 0.5819], ["Ti", 0.16, 0.8218, 0.9285], ["O", 0.7276, 0.746, 0.6257], ["O", 0.8401, 0.7683, 0.7448], ["O", 0.7048, 0.3709, 0.5792], ["O", 0.7736, 0.0903, 0.671], ["P", 0.6564, 0.0859, 0.5996], ["O", 0.2285, 0.0906, 0.6589], ["O", 0.3058, 0.9871, 0.9202], ["O", 0.1388, 0.1315, 0.6141], ["O", 0.7118, 0.3389, 0.9645], ["Ti", 0.6632, 0.9142, 0.935], ["O", 0.3248, 0.4794, 0.6924], ["O", 0.193, 0.1979, 0.7115], ["Ti", 0.6615, 0.9732, 0.7024], ["O", 0.9655, 0.4689, 0.5783], ["O", 0.6513, 0.9191, 0.9689], ["Ti", 0.3384, 0.3965, 0.9435], ["O", 0.8335, 0.7032, 0.9643], ["O", 0.3535, 0.2716, 0.9224], ["O", 0.652, 0.193, 0.6163], ["O", 0.4575, 0.6699, 0.625], ["O", 0.0392, 0.9318, 0.7128], ["P", 0.0784, 0.6246, 0.8758], ["P", 0.1422, 0.0709, 0.7287], ["O", 0.8156, 0.9431, 0.7148], ["O", 0.4834, 0.7935, 0.925], ["P", 0.2453, 0.2555, 0.599], ["O", 0.4866, 0.4801, 0.9643], ["O", 0.9763, 0.4753, 0.9644], ["O", 0.75, 0.1448, 0.7242], ["O", 0.5433, 0.8078, 0.725], ["Ti", 0.7265, 0.7425, 0.6654], ["O", 0.1296, 0.6395, 0.6167], ["O", 0.8983, 0.4738, 0.8116], ["Ti", 0.8006, 0.5129, 0.7], ["O", 0.9351, 0.526, 0.8669], ["O", 0.2039, 0.6189, 0.8697], ["Ti", 0.9028, 0.3451, 0.7927], ["O", 0.6068, 0.4256, 0.6258], ["O", 0.5213, 0.0037, 0.5824], ["O", 0.0864, 0.7374, 0.8937], ["O", 0.5245, 0.1999, 0.6604], ["O", 0.9138, 0.9364, 0.5815], ["O", 0.5408, 0.1453, 0.7434], ["Ti", 0.3677, 0.7172, 0.7332], ["P", 0.7293, 0.2155, 0.9064], ["O", 0.3293, 0.5364, 0.9245], ["Ti", 0.4744, 0.7928, 0.6015], ["P", 0.9024, 0.9001, 0.7308], ["Ti", 0.7898, 0.904, 0.6065], ["O", 0.3347, 0.9164, 0.635], ["O", 0.7822, 0.2457, 0.8798], ["P", 0.9054, 0.1625, 0.6546], ["O", 0.1946, 0.8672, 0.5818], ["O", 0.7208, 0.3627, 0.7229], ["P", 0.1929, 0.4089, 0.7594], ["O", 0.8547, 0.4698, 0.6196], ["O", 0.9965, 0.8401, 0.9276], ["O", 0.5311, 0.5319, 0.5821], ["O", 0.3325, 0.2123, 0.5816], ["O", 0.7763, 0.8377, 0.932], ["O", 0.649, 0.3225, 0.8416], ["O", 0.9637, 0.9689, 0.965], ["Ti", 0.5253, 0.5266, 0.6166], ["O", 0.6328, 0.8188, 0.5815], ["O", 0.3422, 0.3713, 0.6179], ["Ti", 0.3576, 0.0376, 0.6629], ["Ti", 0.1722, 0.8199, 0.6154], ["O", 0.7875, 0.1351, 0.5826], ["P", 0.8466, 0.486, 0.5905], ["Ti", 0.8093, 0.3558, 0.8416], ["O", 0.897, 0.8886, 0.6659], ["Ti", 0.155, 0.3389, 0.6987], ["O", 0.7881, 0.4292, 0.6702], ["O", 0.836, 0.2301, 0.8195], ["O", 0.7762, 0.2838, 0.7642], ["O", 0.0532, 0.4379, 0.6873], ["O", 0.0884, 0.6482, 0.6658], ["O", 0.407, 0.1552, 0.966], ["P", 0.6985, 0.2327, 0.7385], ["O", 0.2322, 0.5198, 0.6483], ["O", 0.8473, 0.3382, 0.9252], ["O", 0.5176, 0.9973, 0.7005], ["O", 0.1702, 0.3136, 0.5817], ["P", 0.8457, 0.3411, 0.9555], ["O", 0.594, 0.213, 0.914], ["O", 0.2599, 0.0623, 0.7414], ["O", 0.6446, 0.9671, 0.6177], ["Ti", 0.3844, 0.0032, 0.7256], ["O", 0.3054, 0.568, 0.7563], ["O", 0.586, 0.7847, 0.6748], ["O", 0.9917, 0.6022, 0.7107]]}, "definitions": "The barrier for holes is the channel's valence edge less the insulator's, and that for electrons is the insulator's conduction edge less the channel's. By our own rule, the glass's valence edge passes over one filled level for every 20 anions, which in oxides usually puts it 0.2 to 0.7 eV under the highest, and with nitrogen can put it further. Its conduction edge passes over up to as many empty levels that are spread over fewer than ten atoms.", "run_times": ["r²SCAN and HSE06 on the channel's crystal (4 atoms): 11 s on 16 vCPUs (Intel Xeon).", "melt, quench and vibrations of the glass with PET-MAD, 6 runs (112 atoms): 2,794 to 4,199 s each on 4 vCPUs (AMD EPYC).", "r²SCAN relaxation of the glass in the DFT code, 6 runs (112 atoms): 216 to 617 s each on 16 vCPUs (AMD EPYC, Intel Xeon).", "levels of the glass in the DFT code, once with HSE06 and twice with dielectric-dependent PBE0, 6 runs (112 atoms): 343 to 1,052 s each on 16 vCPUs (AMD EPYC, Intel Xeon).", "melt and quench of the insulator on the channel with PET-MAD, 10 runs (289 atoms): 825 to 2,296 s each on 16 vCPUs (AMD EPYC, Intel Xeon).", "r²SCAN relaxation of the stack in the DFT code, 10 runs (379 atoms): 388 to 949 s each on 16 vCPUs (AMD EPYC, Intel Xeon)."]}